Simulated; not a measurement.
{"formula": "Zr3Pt4", "space_group": "R-3", "property": "surface energy and work function", "of": {"face": "(1 1 -2 0)", "termination": "half a plane of Pt, with Zr at 0.82 Å beneath it as cut"}, "method": {"name": "r²SCAN on a slab", "program": "dft", "known_error": "In our r²SCAN tests, work functions were 0.2 eV too low on average and up to 0.7 (37 faces of 16 crystals), and five elements' mean surface energies within 21% of measurement; compounds' are untested."}, "notes": ["The surface stress is rough: in our test on one face of a metal, it went from 0.8 to 1.9 N/m with the mesh and the thickness.", "The cut leaves half of one plane on each side, and a face that ends in a whole plane can have very different values.", "The slab is bare and stoichiometric. A learned potential (PET-OMat) chose its cut and starting positions, from which r²SCAN relaxed it. A reconstruction may have been missed, and no other thickness was tried.", "The values leave out spin–orbit coupling."], "structure": {"cell": {"a": 12.606, "c": 5.548}, "sites": [["Zr", "18f", 0.0432, 0.2158, 0.2274], ["Pt", "3a", 0, 0, 0], ["Pt", "3b", 0, 0, 0.5], ["Pt", "18f", 0.0539, 0.2703, 0.711]], "relaxed_in": "r²SCAN", "starting_structure": "a calculated one from the Materials Cloud three-dimensional crystals database, as copied in the data set Massive Atomic Diversity", "slab": {"atoms": 56, "thickness_A": 12.6, "surface_cell": {"a": 5.55, "b": 14.67, "gamma": 97.2}}}, "values": {"surface_energy_J_per_m2": 1.65, "work_function_eV": 4.09, "tensile_surface_stress_averaged_over_directions_N_per_m": 1.6, "outer_atoms_move_out_from_slab_middle_A": {"Pt": {"least": -0.27, "greatest": -0.08}}}, "ground_state": {"method": "r²SCAN", "program": "dft", "energy_above_hull_meV_per_atom": 34, "magnetic_order": "none"}, "notes_on_the_results": {"notes": ["The cut breaks 29.7 Zr–Pt (2.79 to 3.09 Å), 9.9 Pt–Pt (2.82 to 3.34 Å) and 7.4 Zr–Zr (3.26 to 3.55 Å) bonds per nm², for the two new faces together.", "Another cut of this face gives 1.68 J/m², as the mean of its two sides."]}, "run_times": {"this_property": ["The learned potential PET-OMat, first guess at the structure, which DFT may not use (14 atoms): 7 s on 4 vCPUs (AMD EPYC).", "The learned potential PET-OMat, screening and relaxations of candidate slabs, 3 runs (at most 112 atoms): from 56 s (1 face) to 5.6 min (13 faces) on 16 vCPUs, summing to 8.3 min.", "r²SCAN relaxation in a fixed cell, 6 runs (cell with vacuum): from 82 s (28 atoms, 35 k-points, 6 steps) to 3.8 min (70 atoms, 14 k-points, 9 steps) on 16 vCPUs (AMD EPYC), summing to 16 min.", "r²SCAN single point, 11 runs: from 48 s (14 atoms, 840 k-points) to 3.8 min (84 atoms, 35 k-points, cell with vacuum) on 16 vCPUs (AMD EPYC), summing to 20 min.", "Together these used 12 vCPU-hours.", "These runs were for 6 cuts of its faces together."]}}